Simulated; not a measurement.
{"material": "amorphous Ti₄₆Ta₃₄Al₂₀ oxide", "family": "optical oxide films and glasses", "design": {"base": "Ti", "second": "Al", "second_percent": 20, "third": "Ta", "third_percent": 34, "fourth": null, "fourth_percent": 0}, "nominal_atomic_percent": {"Al": 6.51, "O": 67.43, "Ta": 11.07, "Ti": 14.98}, "method": "One cell of this glass, which learned potentials quenched from the melt and DFT then relaxed. One cell's values scatter about the glass's. Springs kept the hot anions from pairing. So fast a quench leaves more disorder than a real glass has, and the composition may really crystallise or unmix. VASP then calculated the cells in r²SCAN+rVV10 at one k-point, without spin. A cell counts as relaxed if no force is over 0.15 eV/Å. A learned potential proposes how the ions follow a strain or a field, and directions in which it slides are pinned. That can leave one cell's modulus a fifth too high. The moduli are Voigt's averages, an upper bound. Neighbours are counted within 1.32 times the cation's usual distance to its three nearest anions, and their means are over the cations. The mean bond length averages each kind of bond's median. The formation energy is from the elements' crystals and molecules, whose runs had their own cutoff and k-meshes, with no correction. The electrons' responses are plain r²SCAN's. The spectrum is of independent electrons on a finer mesh, with the empty bands raised by HSE06's shift. Tauc's line is fitted where α is 30,000 to 200,000 per cm, and no gap is given where it ends well below the cells' lowest transitions. The index is at 633 nm, from ε∞ in a finite field, with that spectrum's dispersion.", "check_against_measurements": {"summary": "Against measurements on dense films and bulk glasses of oxides and oxynitrides, this method's mean error, and its root-mean-square error in a change, were: density 1% low and 5% (45 cases); Young's modulus 18% low and 21% (29 cases); index 1% high and 3% (34 cases); dielectric constant κ 3% low and 37% (76 cases); Tauc gap 13% low and 23% (31 cases, and 1 with no value). Over amorphous materials of all sorts, they were 1% high and 2% for 50 bond lengths, and 1% high and 13% for 53 coordination numbers. No formation energy or thermal conductivity was compared.", "properties": {"density": {"bar": "met", "least_change_taken_as_resolved": "12%"}, "Young's modulus": {"bar": "missed, with an error in a change of 21% (23% among films), against a bar of 11% and 64% for predicting no change", "least_change_taken_as_resolved": "26%"}, "refractive index": {"bar": "missed, with an error in a change of 4.1% among films, against a bar of 3.5% and 19% for predicting no change", "least_change_taken_as_resolved": "7%"}, "dielectric constant κ": {"bar": "missed, with an error in a change of 37% (45% among films), against a bar of 15% and 90% for predicting no change", "least_change_taken_as_resolved": "57%"}, "Tauc gap": {"bar": "missed, with an error in a change of 23%, against a bar of 9% and 39% for predicting no change", "least_change_taken_as_resolved": "26%"}, "mean bond length": {"bar": "missed, with an error in a change of 2.7% among films, against a bar of 2% and 22% for predicting no change", "least_change_taken_as_resolved": "4%"}, "mean coordination number": {"bar": "missed, with an error in a change of 13% (15% among films), against a bar of 10% and 69% for predicting no change", "least_change_taken_as_resolved": "17%"}}}, "atoms_in_the_cell": {"Al": 7, "O": 68, "Ta": 11, "Ti": 15}, "density_g_per_cm3": 5.162, "youngs_modulus_gpa": 93.784, "mean_coordination": 5.273, "mean_bond_length_angstrom": 1.909, "formation_energy_ev_per_atom": -3.155, "static_dielectric_constant": 20.476, "refractive_index": 2.116, "tauc_gap_ev": 4.215, "bulk_modulus_gpa": 68.833, "shear_modulus_gpa": 36.838, "electronic_dielectric_constant": 4.275, "hse06_gap_between_levels_at_gamma_ev": 4.295, "failures": [], "structure_from_the_learned_potential": {"cubic_cell_side_angstrom": 10.87, "positions_angstrom": {"Al": [[4.281, 8.505, 8.952], [4.811, 10.043, 0.752], [0.614, 2.006, 3.849], [6.5, 1.871, 0.387], [6.733, 2.723, 3.492], [0.245, 4.841, 7.14], [2.915, 5.893, 10.052]], "O": [[7.309, 10.469, 3.92], [0.028, 0.898, 2.621], [4.93, 8.631, 10.553], [5.057, 6.94, 2.518], [4.846, 10.175, 5.042], [10.814, 9.716, 5.762], [2.382, 1.853, 9.435], [1.728, 5.686, 6.789], [1.339, 0.491, 7.575], [0.88, 9.358, 8.948], [3.715, 4.629, 1.955], [0.817, 9.254, 2.953], [7.312, 4.926, 8.896], [6.699, 3.622, 0.162], [4.673, 2.377, 0.638], [10.341, 4.529, 5.561], [9.68, 6.054, 3.042], [2.338, 8.443, 6.333], [6.953, 0.176, 6.994], [1.527, 3.032, 0.589], [10.356, 8.272, 0.934], [7.322, 2.047, 5.103], [8.405, 3.618, 3.725], [0.322, 3.596, 3.123], [4.152, 6.22, 5.356], [0.344, 7.241, 4.907], [3.068, 7.206, 8.883], [6.019, 7.958, 4.796], [7.971, 1.918, 10.018], [3.849, 0.916, 6.722], [3.467, 10.026, 8.567], [3.61, 3.452, 7.34], [6.046, 2.397, 8.393], [5.674, 6.026, 0.213], [9.832, 5.662, 7.925], [1.521, 4.996, 9.481], [0.835, 3.207, 7.635], [2.737, 6.798, 0.695], [6.224, 0.146, 0.378], [9.142, 5.94, 10.33], [2.626, 1.529, 2.477], [5.167, 1.716, 4.093], [8.902, 4.22, 1.274], [4.886, 6.023, 7.7], [9.377, 0.313, 8.208], [10.216, 3.324, 10.162], [0.372, 5.503, 1.105], [2.057, 2.131, 5.009], [3.351, 0.028, 0.115], [3.156, 8.085, 3.593], [7.818, 6.759, 1.666], [6.111, 4.37, 6.375], [7.111, 1.666, 2.099], [7.348, 5.833, 4.569], [2.426, 10.44, 4.884], [4.171, 4.553, 9.868], [8.647, 2.841, 7.277], [4.272, 10.319, 2.518], [9.454, 8.363, 7.987], [8.894, 10.354, 1.41], [1.867, 5.671, 3.564], [7.476, 7.817, 9.948], [10.233, 1.818, 5.102], [6.202, 9.051, 1.866], [7.268, 7.01, 7.153], [4.683, 8.462, 7.19], [0.853, 0.023, 0.129], [6.231, 4.226, 2.603]], "Ta": [[7.798, 1.481, 8.141], [8.398, 4.088, 10.262], [5.264, 4.1, 8.055], [6.07, 6.323, 5.88], [8.486, 6.808, 8.566], [3.598, 0.652, 3.824], [10.792, 10.205, 1.583], [10.535, 9.853, 7.611], [3.185, 6.423, 2.452], [3.187, 6.782, 6.87], [2.356, 2.049, 6.883]], "Ti": [[7.777, 5.255, 2.942], [5.075, 4.421, 0.803], [5.018, 8.53, 3.471], [3.622, 9.904, 6.524], [9.044, 3.029, 5.377], [10.823, 3.838, 1.36], [1.176, 8.826, 4.679], [9.735, 6.666, 1.153], [7.306, 10.642, 2.076], [1.095, 3.312, 9.571], [1.993, 10.771, 9.404], [6.479, 7.557, 0.549], [0.164, 5.595, 4.146], [2.975, 1.773, 0.612], [6.436, 0.435, 5.253]]}}, "structure_relaxed_by_dft": {"cubic_cell_side_angstrom": 10.863, "positions_angstrom": {"Al": [[4.29, 8.5, 8.937], [4.791, 10.028, 0.774], [0.563, 2.015, 3.903], [6.503, 1.86, 0.384], [6.727, 2.719, 3.507], [0.222, 4.819, 7.142], [2.909, 5.892, 10.054]], "O": [[7.302, 10.466, 3.931], [0.063, 0.892, 2.651], [4.919, 8.625, 10.551], [5.025, 6.942, 2.549], [4.828, 10.171, 5.009], [10.813, 9.702, 5.727], [2.394, 1.86, 9.381], [1.693, 5.677, 6.786], [1.361, 0.473, 7.557], [0.93, 9.341, 8.943], [3.719, 4.608, 1.954], [0.836, 9.247, 2.917], [7.253, 4.919, 8.88], [6.704, 3.607, 0.132], [4.688, 2.376, 0.616], [10.31, 4.522, 5.567], [9.669, 6.037, 3.03], [2.326, 8.437, 6.344], [6.925, 0.129, 7.004], [1.511, 3.011, 0.572], [10.342, 8.278, 0.93], [7.301, 2.042, 5.135], [8.376, 3.631, 3.752], [0.284, 3.582, 3.131], [4.132, 6.213, 5.337], [0.361, 7.231, 4.886], [3.08, 7.197, 8.875], [6.007, 7.981, 4.799], [7.954, 1.869, 10.009], [3.862, 0.919, 6.641], [3.5, 10.031, 8.536], [3.644, 3.456, 7.344], [6.034, 2.374, 8.364], [5.693, 6.022, 0.255], [9.801, 5.612, 7.949], [1.521, 4.984, 9.477], [0.832, 3.192, 7.61], [2.724, 6.783, 0.713], [6.209, 0.137, 0.403], [9.108, 5.936, 10.317], [2.688, 1.534, 2.44], [5.177, 1.724, 4.083], [8.893, 4.204, 1.262], [4.887, 6.032, 7.674], [9.387, 0.313, 8.148], [10.194, 3.302, 10.12], [0.365, 5.48, 1.093], [2.051, 2.131, 4.994], [3.362, 0.031, 0.103], [3.106, 8.066, 3.621], [7.822, 6.766, 1.657], [6.145, 4.392, 6.374], [7.111, 1.669, 2.103], [7.315, 5.863, 4.547], [2.417, 10.424, 4.893], [4.181, 4.578, 9.866], [8.637, 2.855, 7.321], [4.239, 10.301, 2.535], [9.521, 8.364, 7.998], [8.891, 10.376, 1.41], [1.86, 5.611, 3.58], [7.469, 7.83, 9.924], [10.176, 1.814, 5.14], [6.188, 9.04, 1.879], [7.294, 7.035, 7.135], [4.684, 8.444, 7.168], [0.853, 0.076, 0.113], [6.23, 4.214, 2.585]], "Ta": [[7.783, 1.451, 8.137], [8.4, 4.085, 10.233], [5.348, 4.13, 8.085], [6.049, 6.36, 5.884], [8.508, 6.851, 8.548], [3.585, 0.689, 3.857], [10.792, 10.22, 1.571], [10.594, 9.88, 7.575], [3.168, 6.392, 2.472], [3.16, 6.765, 6.865], [2.393, 2.091, 6.897]], "Ti": [[7.767, 5.265, 2.944], [5.09, 4.4, 0.812], [4.976, 8.548, 3.48], [3.615, 9.896, 6.518], [8.994, 3.038, 5.423], [10.804, 3.814, 1.367], [1.205, 8.818, 4.643], [9.726, 6.663, 1.146], [7.295, 10.637, 2.094], [1.099, 3.297, 9.558], [2.009, 10.754, 9.393], [6.481, 7.568, 0.541], [0.153, 5.588, 4.16], [2.983, 1.774, 0.598], [6.423, 0.417, 5.275]]}}, "run_times": ["melt and quench on the learned potential PET-MAD-S 1.6 (with VASP's single points, to correct its pressure), 6 runs (101 to 104 atoms): 6,769 to 15,631 s each on 4 vCPUs (AMD EPYC).", "r²SCAN+rVV10 relaxation in VASP, 6 runs (101 to 104 atoms): 433 to 2,782 s each on 16 vCPUs (AMD EPYC).", "r²SCAN response to a field in VASP, 4 runs (101 to 102 atoms): 918 to 2,012 s each on 16 vCPUs (AMD EPYC, Intel Xeon).", "r²SCAN+rVV10 force constants in VASP, 4 runs (101 to 102 atoms): 611 to 878 s each on 16 vCPUs (AMD EPYC).", "r²SCAN+rVV10 elastic constants in VASP, 6 runs (101 to 104 atoms): 1,100 to 2,607 s each on 16 vCPUs (AMD EPYC, Intel Xeon).", "HSE06 levels in VASP, 4 runs (101 to 102 atoms): 134 to 275 s each on 16 vCPUs (AMD EPYC, Intel Xeon).", "r²SCAN optical spectrum in VASP, 4 runs (101 to 102 atoms): 748 to 884 s each on 16 vCPUs (AMD EPYC)."]}